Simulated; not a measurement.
{"formula": "RuPS", "space_group": "P2_1/c", "property": "point defect", "of": {"defect": "As on S's site"}, "method": {"name": "HSE06 supercell at one k-point, with the atoms held where r²SCAN left them after a search in PBEsol, and corrected for its size", "program": "VASP 6.6.1, with our DFT code for the band gap and the permittivities, and pydefect 0.10.1 for the correction"}, "notes": ["Charges from +1 to −1 were calculated, in a supercell of 72 atoms whose images lie 11.0 Å apart. There, at one mean-value k-point, away from Γ, VASP relaxed ten defect structures with PBEsol, and then, with r²SCAN, the best at each charge that the defect held. A relaxation stops, often at its first step in the second functional, once it is predicted to gain under 4 meV more in the first or 8 meV in the second, and that gain is counted. One that runs out of steps may have up to 50 meV left. The size correction (after Kumagai and Oba) uses a static permittivity of 22 to 25 by axis.", "Only the nearest neighbours are listed, so longer bonds may be left out."], "caution": "The crystal's structure or ground state is in some doubt; see the notes after the results.", "values": {"host_band_gap_eV": 1.24, "stable_charges": [1, -1], "transition_levels": [{"charges": "+1/-1", "above_valence_band_eV": 0.3, "below_conduction_band_eV": 0.94}]}, "structure": {"cell": {"a": 5.747, "b": 5.772, "c": 5.812, "beta": 110.7}, "sites": [["Ru", "4e", 0.226, 0.0023, 0.2073], ["P", "4e", 0.3489, 0.1216, 0.6278], ["S", "4e", 0.1646, 0.6211, 0.309]], "relaxed_in": "r²SCAN", "starting_structure": "a calculated one from the Materials Project"}, "ground_state": {"method": "r²SCAN", "program": "our DFT code", "energy_above_hull_meV_per_atom": 92, "magnetic_order": "none"}, "notes_on_the_results": {"notes": ["VASP then ran HSE06 on three of the defect's structures and on the perfect cell, with the atoms held. Those are the states that were stable in r²SCAN or might become so, and the hybrid hasn't tested any other charge. The valence-band top is the perfect cell's highest level, moved by r²SCAN's step from its k-point to the true top, and the gap of 1.2 eV is HSE06's by our DFT code.", "As the Fermi level rises through the gap, the defect's charge goes from +1 to −1. (+1/−1) lies 0.30 eV above the valence-band top and 0.94 eV below the conduction-band bottom. It takes more than one electron at once (negative U), and there the charge 0 lies 0.12 eV higher.", "Counting from the valence-band top, the study from r²SCAN's energies, in the same gap, has (+1/−1) at 0.46 eV.", "At a charge of −1, it has 1 P at 2.28 Å and 3 Ru at 2.39 to 2.41 Å, where S had 1 P at 2.23 Å and 3 Ru at 2.33 Å. At a charge of +1, it has 1 P at 2.29 Å and 3 Ru at 2.37 to 2.49 Å, where S had 1 P at 2.23 Å and 3 Ru at 2.33 Å.", "The remaining notes are on the crystal's structure and ground state.", "The crystal lies 92 meV per atom above another structure of this formula, one from our own calculations in space group P2_1/c too but with its atoms arranged differently.", "At its size, the gap in r²SCAN is typically 20 to 40% too narrow, by our tests, and can be under half the real one."], "on_the_method": {"known_error": "Only two deep acceptors' levels were checked, which were 0.06 and 0.13 eV deeper than measured."}}, "run_times": {"this_property": ["Our DFT code, r²SCAN single point (12 atoms, 48 k-points): 8 s on 4 vCPUs (AMD EPYC).", "Our DFT code, HSE06 single point with band energies (12 atoms, 90 k-points, bands at 5 k-points): 2.1 min on 16 vCPUs (AMD EPYC).", "Our DFT code, r²SCAN single point with band energies (12 atoms, 96 k-points, bands at 4 k-points): 9 s on 4 vCPUs (AMD EPYC).", "Our DFT code, r²SCAN DFPT Γ-point phonons, permittivity and Born charges with their ground state (12 atoms, 150 k-points, further k-points of its own for the field's response): 54 s on 16 vCPUs (AMD EPYC).", "pydefect, finite-size charge corrections, 12 runs: 2 to 4 s each on 4 vCPUs (Intel Xeon), summing to 26 s.", "Its runs, timed or not, include those on the perfect crystal, and the semilocal search for the defect's structures."]}}